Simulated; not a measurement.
{"formula": "Y2MgPt3Ga4", "space_group": "P-4m2", "property": "plasma frequency and Fermi velocity", "method": {"name": "r²SCAN", "program": "The DFT code and BoltzTraP2 26.3.1", "known_error": "In our tests on 28 metals, its plasma frequencies missed the measured ones by 13% in the median and were mostly too high, most of all in the magnets Fe and FeSn, at 1.7 and 2.6 times the measured."}, "notes": ["BoltzTraP2 interpolated the bands from 693 irreducible k-points. The sums over the Fermi surface are at 300 K, without spin–orbit coupling. The plasma frequency is Drude's, unscreened. All electrons are taken to have one mean free path λ, which isn't calculated. Correlations that make electrons heavier are left out."], "structure": {"cell": {"a": 4.128, "c": 11.007}, "sites": [["Y", "2g", 0, 0.5, 0.261], ["Mg", "1a", 0, 0, 0], ["Pt", "1b", 0.5, 0.5, 0], ["Pt", "2g", 0, 0.5, 0.633], ["Ga", "1c", 0.5, 0.5, 0.5], ["Ga", "1d", 0, 0, 0.5], ["Ga", "2g", 0, 0.5, 0.8545]], "relaxed_in": "r²SCAN", "starting_structure": "a calculated one from the Alexandria database"}, "values": {"plasma_frequency_eV": 4.87, "rms_fermi_velocity_1e5_m_per_s": 5.92, "resistivity_times_mean_free_path_1e-16_ohm_m2": 12.9, "lowest_plasma_frequency_eV": 2.72, "highest_plasma_frequency_eV": 5.65, "resistivity_times_mean_free_path_along_best_axis_1e-16_ohm_m2": 9.67, "resistivity_times_mean_free_path_along_worst_axis_1e-16_ohm_m2": 38.6}, "ground_state": {"method": "r²SCAN", "program": "dft", "energy_above_hull_meV_per_atom": 70, "magnetic_order": "none"}, "notes_on_the_results": {"notes": ["The plasma frequency is 5.65 eV in the ab plane and 2.72 along c, with a root mean square of 4.87. On their own k-mesh, these sums have 0.49 states per eV and atom at the Fermi level.", "The resistivity times λ is 9.67 × 10⁻¹⁶ Ω m² in the ab plane and 38.6 along c, with a harmonic mean of 12.9."]}, "run_times": {"this_property": ["r²SCAN single point with band energies (10 atoms, 256 k-points, bands at 50 k-points): 36 s on 4 vCPUs (Intel Xeon).", "r²SCAN single point with band energies, 6 runs (10 atoms, 256 k-points): from 12 s (bands at 115 k-points) to 83 s (bands at 320 k-points) on 16 vCPUs, summing to 3.2 min.", "BoltzTraP2, band interpolation and Boltzmann transport, 4 runs (10 atoms, 9 bands): from 6 s (50 irreducible k-points) to 16 s (115 irreducible k-points) on 4 vCPUs (Intel Xeon), summing to 38 s.", "Together these used 57 vCPU-minutes."]}}